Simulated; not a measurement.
{"formula": "CsAu3Te2", "space_group": "P-3m1", "property": "band gap", "method": {"name": "HSE06, without phonons or spin–orbit coupling, but for the values that name the coupling", "program": "dft", "known_error": "In our tests on 150 semiconductors to which it gave 1 to 4 eV, HSE06 missed the measured gap by 0.3 eV on average, and was up to about 1 eV too narrow in ionic ones."}, "notes": ["HSE06's band edges were sought on its k-mesh, at points where the ground state's bands lie at or near their edges, and where its own levels pointed to a narrower gap. So a place that symmetry doesn't fix is usually taken from those bands, and is only rough.", "The change that spin–orbit coupling makes to the gap is from HSE06 made self-consistent with it.", "In our tests on 16 gaps under 4 eV, HSE06 with the coupling was 0.2 eV narrower than measured on average, and it can be 1 eV narrower in an ionic crystal.", "Coordinates of k are in the reciprocal axes of the conventional cell."], "values": {"band_gap_eV": 2.46, "gap_type": "indirect", "valence_top_at": "near k = (0.13, 0, 0.39)", "conduction_bottom_at": "M", "least_direct_gap_eV": 2.7, "least_direct_gap_at": "near k = (0.19, 0, 0.36)", "band_gap_with_spin_orbit_eV": 2.28, "least_direct_gap_with_spin_orbit_eV": 2.39}, "structure": {"cell": {"a": 6.63, "c": 5.242}, "sites": [["Cs", "1a", 0, 0, 0], ["Au", "3f", 0.5, 0, 0.5], ["Te", "2d", "1/3", "2/3", 0.1629]], "relaxed_in": "r²SCAN+rVV10", "starting_structure": "a calculated one from the Alexandria database"}, "ground_state": {"method": "r²SCAN+rVV10", "program": "dft", "energy_above_hull_meV_per_atom": 42, "band_gap_eV": 2.03, "band_gap_with_spin_orbit_eV": 1.84, "magnetic_order": "none"}, "run_times": {"this_property": ["HSE06 single point with band energies, 2 runs (6 atoms): 19 s (36 k-points, bands at 3 k-points) and 24 s (60 k-points, bands at 6 k-points) on 16 vCPUs (Intel Xeon).", "HSE06+SOC single point with band energies (6 atoms, 36 k-points, bands at 3 k-points): 53 s on 16 vCPUs (AMD EPYC).", "Together these used 26 vCPU-minutes."]}}